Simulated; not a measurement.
{"material": "amorphous Al₆₂B₃₂Mg₆ oxide", "nominal_atomic_percent": {"Al": 25.1, "B": 12.96, "Mg": 2.43, "O": 59.51}, "how_its_cells_were_made": "The learned potential PET-MAD-S 1.6 cooled 6 melts of about 100 atoms (starting temperature 3300 to 3600 K) at 90 to 99 K/ps, with its pressure corrected to DFT's, to 45% of their starting temperature, and then to 300 K in a few ps. VASP, in r²SCAN+rVV10 without spin, then relaxed each glass's atoms and volume at 0 K. Springs kept the hot anions from pairing. So fast a quench leaves more disorder than a real glass has, and the composition may really crystallise or unmix.", "caution": "Some of these results are doubtful; see the notes after them.", "cells": 6, "density": {"method": "The volume that VASP's r²SCAN+rVV10 gave after the learned potential's quench.", "known_error": "It was 4% from the measured density (root mean square) in 45 oxide glasses and dense films.", "g_per_cm3": 2.78}, "thermal_conductivity": {"method": "Calculated by the harmonic theory of Allen and Feldman, in r²SCAN+rVV10 without spin, by our plane-wave PAW DFT code. That relaxed each cell's atoms again at its volume, to 0.003 eV/Å, and found its force constants by perturbation theory, at 500 eV and Γ. They were interpolated to 4×4×4 wavevectors, with the long-ranged forces of the Born charges. A mode's diffusivity sums its couplings to the others by the heat flux, and we gave that sum's delta function a Gaussian's standard deviation of 1.6 to 1.7 meV, which is four spacings of the lower half of the modes. The modes have Bose–Einstein statistics, and the structure is frozen at every temperature. Anharmonicity, the long free paths of sound waves, any electrons' heat and a film's interfaces are left out.", "known_error": "It usually reads low, and it failed its check on films. For about 55 bulk oxide glasses at room temperature, it gave a median 0.8 of the measured value, and 0.65 to 1.1 for eight in ten. About a quarter of those were measured as diffusivities, which we multiplied by our own heat capacities. For 19 oxide and nitride films the median was 0.8 too, but that range was 0.5 to 1.6, and it predicted the changes between one laboratory's films no better than assuming none. In–Zn and In–Ga–Zn oxides read 0.45 to 0.75, and no oxide of Hf or Zr could be checked. Other temperatures are nearly unchecked, and the cold values can be much lower still, as Si₃N₄'s was at 100 K.", "numerical_tests": "In tests on three to fourteen oxide cells each, other k-points, a higher cutoff or HSE06 moved the value at 300 K by under 2%. Twice the atoms moved Al₂O₃'s by 2%, and SiO₂'s by −1 ± 8%. VASP's force constants, with our own sum, agreed within 3% in two cells.", "at_300_k_w_per_m_k": 1.12, "its_standard_error_over_the_cells": 0.02, "by_cell_at_300_k_w_per_m_k": {"1": 1.14, "2": 1.18, "3": 1.12, "4": 1.14, "5": 1.05, "6": 1.11}, "thermal_diffusivity_at_300_k_mm2_per_s": 0.493, "by_temperature_w_per_m_k": {"100 K": 0.475, "150 K": 0.717, "200 K": 0.896, "250 K": 1.03, "300 K": 1.12, "400 K": 1.25, "500 K": 1.32, "600 K": 1.37}}, "minimum_thermal_conductivity": {"method": "Cahill and Pohl's formula, for comparison, with the speeds of sound from Voigt's averages of VASP's r²SCAN+rVV10 elastic constants. For those a learned potential proposed how the ions follow a strain.", "known_error": "For about 75 oxides and nitrides, the value at 300 K was a median 1.0 times the measured one, and 0.7 to 1.6 for eight in ten. Such cells' Young's moduli average about a fifth under the measured ones, so the speeds are probably a tenth low.", "longitudinal_and_transverse_speeds_km_per_s": [7.19, 3.98], "at_300_k_w_per_m_k": 1.3, "at_high_temperature_w_per_m_k": 1.7}, "thermodynamics": {"method": "Our harmonic sums over the same r²SCAN+rVV10 modes of our DFT code, at constant volume.", "known_error": "They weren't checked against measurements. They leave out anharmonicity, expansion, the glass transition and the configurational entropy.", "heat_capacity_j_per_g_k": {"100 K": 0.252, "150 K": 0.427, "200 K": 0.582, "250 K": 0.712, "300 K": 0.819, "400 K": 0.976, "500 K": 1.08, "600 K": 1.15}, "vibrational_entropy_at_300_k_j_per_k_and_mole_of_atoms": 12.9, "zero_point_energy_mev_per_atom": 103.0}, "vibrations": {"method": "Our sums over the same harmonic r²SCAN+rVV10 modes and Allen–Feldman diffusivities of our DFT code, with the cells pooled. A participation ratio is 1 where all atoms share a mode's energy equally.", "known_error": "They weren't checked against measurements. In four cells of various glasses, VASP's wavenumbers agreed within about 5 cm⁻¹ (root mean square). So small a cell describes the lowest band poorly, and overstates a localised mode's participation ratio.", "columns": ["per cent of the modes", "their mean diffusivity in mm²/s", "per cent of the conductivity at 300 K", "their mean participation ratio at Γ", "per cent of the infrared intensity at Γ, by the Born charges of every cell"], "by_wavenumber_per_cm": {"0 to 100": [3.2, 1.027, 11.0, 0.29, 0.4], "100 to 200": [10.9, 0.683, 23.9, 0.44, 1.3], "200 to 300": [13.2, 0.582, 23.1, 0.45, 3.0], "300 to 400": [12.4, 0.507, 17.0, 0.45, 5.5], "400 to 500": [10.4, 0.424, 10.3, 0.43, 7.8], "500 to 600": [9.9, 0.32, 6.2, 0.38, 9.9], "600 to 700": [10.4, 0.248, 4.1, 0.35, 13.0], "700 to 800": [8.8, 0.212, 2.4, 0.27, 11.5], "800 to 900": [6.1, 0.212, 1.3, 0.18, 9.7], "900 to 1000": [3.8, 0.128, 0.4, 0.11, 4.8], "1000 to 1100": [2.7, 0.065, 0.1, 0.08, 2.8], "1100 to 1200": [1.3, 0.071, 0.0, 0.05, 4.5], "1200 to 1300": [2.2, 0.126, 0.1, 0.07, 6.9], "1300 to 1400": [1.5, 0.105, 0.0, 0.04, 5.9], "1400 to 1500": [2.1, 0.15, 0.0, 0.05, 9.4], "1500 to 1600": [0.8, 0.16, 0.0, 0.03, 2.8], "1600 to 1700": [0.1, 0.039, 0.0, 0.02, 0.3], "1900 to 2000": [0.1, 0.041, 0.0, 0.02, 0.3]}}, "dielectric_response": {"method": "Perturbation theory in r²SCAN+rVV10 by our DFT code, on a shifted 2×2×2 mesh, with the ions' part from the harmonic modes at Γ. One soft mode can dominate that part in a cell, so these are medians over every cell.", "known_error": "These weren't themselves checked against measurements. In 356 oxide cells both constants were a median 2% above those of a method in VASP, whose static constant erred by about 25% against measured oxides. That one was 1.6 to 1.8 times too high for five of nine films with much La or Zr, and only 0.4 to 0.6 of the four highest measured constants, those of Nb₂O₅, SrTa₂O₆, LaLuO₃ and a bismuth borate.", "electronic_dielectric_constant": 2.62, "static_dielectric_constant": 7.47, "mean_born_charges_e": {"Al": 2.76, "B": 2.19, "Mg": 2.07, "O": -1.72}}, "notes_on_the_results": {"caution": ["In these cells, as last relaxed in r²SCAN+rVV10 by our DFT code, boron has only two neighbours within 2 Å at 1 of 78 sites. The learned potential's fast quench often leaves such atoms, which a real glass needn't have. In r²SCAN+rVV10, cells with them typically have a harmonic mode at 1,800 to 2,100 cm⁻¹, which cells without them lack."]}, "run_times": ["r²SCAN+rVV10 relaxation, perturbation theory with a field and Allen–Feldman sums in our DFT code, 6 runs (99 to 101 atoms): 306 to 366 s each on 16 vCPUs (AMD EPYC)."]}